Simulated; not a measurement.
{"formula": "Ba3SnP3", "space_group": "P2_1/c", "property": "Seebeck coefficient against doping and temperature", "of": {"carriers": "electrons"}, "method": {"name": "Boltzmann equation at a constant relaxation time, on HSE06's bands with spin–orbit coupling, as our own script fitted them to its levels and r²SCAN's", "program": "The DFT code and BoltzTraP2 26.3.1", "known_error": "In our only tests with gaps over 1 eV in r²SCAN, on three oxides and TiCoSb, whose gaps reach 2.2 eV, it fell short of all 14 measured coefficients, typically by a third. Our checks add no k-points between the lines that a note describes, so a value can occasionally be off by several times what they show, above all where many bands cross near an edge, as in a supercell."}, "notes": ["Each mass is that of one parabolic band with as many electrons and the same conductivity or Seebeck coefficient.", "The values without an axis are for grains of all orientations side by side. In so low a symmetry the axes are the conductivity's principal ones, which are found anew at each doping and temperature.", "While one sign of carrier conducts, the coefficient depends on how the relaxation time changes with energy, and not on its length. The second set of values has scattering in proportion to the density of states, which in doped crystals missed measurements by more, nearly always falling short, and sometimes had the wrong sign.", "The highest power factor is sought among the dopings of 10¹⁷ to 10²¹ per cm³ that give the coefficient the carriers' own sign, and leave the Fermi level within 0.5 eV of the gap.", "Doping only moves the Fermi level in the static crystal's bands, which is crude at 10²¹ per cm³. Phonon drag and polarons are left out, and whether the crystal can be so doped or so heated isn't calculated."], "caution": "The crystal's structure or ground state is in some doubt; see the notes after the results.", "values": {"net_doping_per_cm3": [1e+18, 1e+19, 1e+20, 1e+21], "seebeck_coefficient_microvolt_per_K": {"300 K": [-527, -331, -155, -48], "600 K": [-637, -439, -249, -91], "900 K": [-691, -500, -304, -127]}, "seebeck_coefficient_with_scattering_by_density_of_states_microvolt_per_K": {"300 K": [-467, -271, -93, 16], "600 K": [-560, -362, -170, -15], "900 K": [-611, -423, -228, -55]}, "seebeck_coefficient_by_axis_microvolt_per_K": {"best conducting": {"300 K": [-525, -328, -148, -28], "600 K": [-621, -423, -231, -74], "900 K": [-671, -481, -286, -113]}, "second": {"300 K": [-516, null, -172, -66], "600 K": [-660, -462, -271, -106], "900 K": [-709, -519, -323, -140]}, "third": {"300 K": [-545, null, -153, -62], "600 K": [-646, -449, -261, -102], "900 K": [-709, -513, -317, -134]}}, "conductivity_over_relaxation_time_1e18_per_ohm_m_s": {"300 K": [0.031, 0.31, 2.8, 16], "600 K": [0.022, 0.21, 2.0, 13], "900 K": [0.015, 0.15, 1.4, 11]}, "conductivity_over_relaxation_time_by_axis_1e18_per_ohm_m_s": {"best conducting": {"300 K": [0.052, 0.51, 4.6, 22], "600 K": [0.033, 0.33, 3.0, 17], "900 K": [0.021, 0.21, 2.0, 13]}, "second": {"300 K": [0.021, 0.21, 2.0, 15], "600 K": [0.017, 0.17, 1.6, 13], "900 K": [0.013, 0.13, 1.3, 10]}, "third": {"300 K": [0.021, 0.21, 1.8, 11], "600 K": [0.015, 0.14, 1.4, 9.5], "900 K": [0.011, 0.11, 1.0, 8.0]}}, "undoped_seebeck_coefficient_microvolt_per_K": {"600 K": 404, "900 K": 325}, "undoped_seebeck_coefficient_with_scattering_by_density_of_states_microvolt_per_K": {"600 K": 625, "900 K": 484}, "undoped_seebeck_coefficient_by_axis_microvolt_per_K": {"best conducting": {"600 K": 510, "900 K": 420}, "second": {"600 K": 539, "900 K": 403}, "third": {"600 K": -469, "900 K": -396}}, "undoped_conductivity_over_relaxation_time_1e18_per_ohm_m_s": {"600 K": 1.3e-05, "900 K": 0.0019}, "undoped_conductivity_over_relaxation_time_by_axis_1e18_per_ohm_m_s": {"best conducting": {"600 K": 2.3e-05, "900 K": 0.0031}, "second": {"600 K": 1.2e-05, "900 K": 0.0019}, "third": {"600 K": 4.6e-06, "900 K": 0.00062}}, "undoped_carriers_of_each_sign_per_cm3": {"600 K": 210000000000000.0, "900 K": 3.9e+16}, "fermi_level_above_the_conduction_band_bottom_eV": {"300 K": [-0.1, -0.03, 0.04, 0.18], "600 K": [-0.26, -0.14, -0.02, 0.15], "900 K": [-0.46, -0.28, -0.1, 0.12]}, "conductivity_mass_in_electron_masses": {"300 K": [0.9, 0.91, 1.0, 1.8], "600 K": [1.3, 1.3, 1.4, 2.2], "900 K": [1.9, 1.9, 2.0, 2.7]}, "seebeck_mass_in_electron_masses": {"300 K": [1.3, 1.3, 1.4, 1.6], "600 K": [1.5, 1.5, 1.6, 1.6], "900 K": [1.6, 1.6, 1.6, 1.6]}, "highest_power_factor_over_relaxation_time_1e10_W_per_m_K2_s": {"300 K": 6.8, "600 K": 15, "900 K": 19}, "doping_at_that_power_factor_per_cm3": {"300 K": 2e+20, "600 K": 3e+20, "900 K": 5e+20}, "seebeck_coefficient_at_that_power_factor_microvolt_per_K": {"300 K": -114, "600 K": -164, "900 K": -180}, "gap_of_these_bands_eV": 1.37}, "structure": {"cell": {"a": 8.819, "b": 12.697, "c": 8.625, "beta": 114.23}, "sites": [["Ba", "4e", 0.0001, 0.1648, 0.0088], ["Ba", "4e", 0.2321, 0.5696, 0.2016], ["Ba", "4e", 0.4396, 0.2053, 0.821], ["Sn", "4e", 0.3354, 0.5062, 0.8616], ["P", "4e", 0.1664, 0.1322, 0.433], ["P", "4e", 0.2574, 0.6972, 0.8749], ["P", "4e", 0.3407, 0.0314, 0.0806]], "relaxed_in": "r²SCAN+rVV10", "starting_structure": "a calculated one from the Materials Project"}, "ground_state": {"method": "r²SCAN+rVV10", "program": "dft", "energy_above_hull_meV_per_atom": 0, "magnetic_order": "none"}, "notes_on_the_results": {"notes": ["The bands are r²SCAN's, corrected by a fit to HSE06's own levels at 34 k-points. Near the edges the fit misses a point that is left out of it by about 4 meV, on average.", "The bands have a gap of 1.37 eV, against a gap of 1.05 eV in r²SCAN with spin–orbit coupling.", "The sums count the calculated bands' states within 1.2 eV of the band edges, with BoltzTraP2's limit on the Fermi function's argument (fd._FD_XMAX) set to 60. For the second set, our script finds the mean squared velocity at each energy in bins of 0.005 meV, on up to eight randomly shifted k-meshes.", "BoltzTraP2 interpolated the bands from 1,080 k-points that symmetry leaves distinct, and misses further points near the edges by about 1 meV. The crystal's lattice planes lie up to 12.7 Å apart, so each k-point near a band edge was put on a line of 16 across the zone, at right angles to those planes. As a check, the sums were repeated with lines of half as many, and with a Fourier series that is smoother from one line to the next, each time with other random shifts. That changes the given tables of Seebeck coefficients and conductivities by 4% or less, with a coefficient's size taken as at least 86 μV/K and at most 500. Any that it changes by over 5%, or doesn't give, is null, as is an axis's coefficient wherever its conductivity is. So is any mass or power factor that rests on one, or itself changes by over 10%, or whose best doping isn't settled.", "The undoped values hang on the gap, and the coefficient above all on the assumption that electrons and holes have the same relaxation time. At 600 and 900 K they hold only for a perfect crystal, since a real one's defects can outnumber so few carriers. At 300 K so few carriers cross the gap that they aren't given.", "The remaining notes are on the crystal's structure and ground state.", "At its size, the gap in r²SCAN+rVV10 is typically 20 to 40% too narrow, by our tests, and can be under half the real one."]}, "run_times": {"this_property": ["r²SCAN single point (28 atoms, 12 k-points): 24 s on 4 vCPUs (AMD EPYC).", "r²SCAN single point (28 atoms, 48 k-points): 22 s on 16 vCPUs (AMD EPYC).", "r²SCAN single point with band energies, 3 runs (28 atoms, 12 k-points): from 11 s (bands at 10 k-points) to 31 s (bands at 49 k-points) on 16 vCPUs (AMD EPYC), summing to 57 s.", "r²SCAN+SOC single point with band energies, 9 runs (28 atoms, 12 k-points): from 32 s (bands at 4 k-points) to 2.4 min (bands at 50 k-points) on 16 vCPUs (AMD EPYC), summing to 15 min.", "Gaussian-process model of a hybrid's correction to the bands, 3 runs: 2 to 4 s each on 4 vCPUs (AMD EPYC), summing to 9 s.", "HSE06+SOC single point with band energies, 5 runs (28 atoms, 6 k-points, bands at 6 k-points, light settings): 2.1 to 3.5 min each on 32 vCPUs (AMD EPYC), summing to 14 min.", "r²SCAN+SOC single point with band energies, 13 runs (28 atoms, 12 k-points): from 1.9 min (bands at 61 k-points) to 10 min (bands at 60 k-points) on 16 vCPUs (Intel Xeon), summing to 58 min.", "BoltzTraP2, band interpolation and Boltzmann transport, 3 runs (28 atoms, 22 bands): from 12 s (557 irreducible k-points) to 24 s (1,080 irreducible k-points) on 4 vCPUs (AMD EPYC), summing to 52 s.", "Together these used 28 vCPU-hours."]}}